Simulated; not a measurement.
{"formula": "Y5SnTe5", "space_group": "C2/m", "property": "Mössbauer parameters", "of": {"nucleus": "119Sn"}, "method": {"name": "r²SCAN+rVV10", "program": "dft", "known_error": "In our tests its isomer shifts missed 27 measured ones by 0.12 mm/s on average, and its splittings were typically a quarter off, and too large for tin(II)."}, "notes": ["The parameters are for atoms at rest. Velocities are for the γ ray of 23.87 keV. The splitting has the sign of eQVzz, for the excited level's tabulated quadrupole moment Q of −132 mb (Stone, IAEA, INDC(NDS)-0833, 2021).", "The isomer shift is against CaSnO₃ or SnO₂, from the density at the nucleus by a straight line that is fitted to the measured shifts of 27 sites. How well it ranks similar crystals hasn't been tested.", "Spin–orbit coupling is left out, which can move the gradients at and beside Sn and Te. In our tests it moved some heavy elements' by next to nothing, and Bi's in Bi₂Se₃ by over half."], "structure": {"cell": {"a": 13.737, "b": 6.152, "c": 8.669, "beta": 108.42}, "sites": [["Y", "2a", 0, 0, 0], ["Y", "4i", 0.3382, 0, 0.168], ["Y", "4i", 0.3381, 0, 0.6703], ["Sn", "2b", 0, 0.5, 0], ["Te", "2d", 0, 0.5, 0.5], ["Te", "4i", 0.1663, 0, 0.8298], ["Te", "4i", 0.1671, 0, 0.3368]], "relaxed_in": "r²SCAN+rVV10", "starting_structure": "a calculated one from the Alexandria database"}, "values": {"sites": {"Sn": {"isomer_shift_mm_per_s": 1.85, "quadrupole_splitting_mm_per_s": -0.3, "Vzz_1e21_V_per_m2": 3.68, "asymmetry": 0.05, "Vzz_axis": "along b (towards a neighbouring Y)"}}}, "ground_state": {"method": "r²SCAN+rVV10", "program": "dft", "energy_above_hull_meV_per_atom": 0, "magnetic_order": "none"}, "notes_on_the_results": {"notes": ["By Löwdin's projections, Sn's valence shell holds 1.38 s and 3.45 p electrons, of which the p orbital along the axis of Vzz holds 1.13 electrons, and the two across it 1.16 each on average. These counts move charge from anions to cations, so they compare only between sites with like neighbours, and to about 0.03 electron. In our tests an imbalance of under 0.2 electron followed the gradient poorly. In a few test crystals an s electron was worth about +3.6 mm/s of shift, and a p electron −0.4."]}, "run_times": {"this_property": ["r²SCAN+rVV10 single point with electric field gradients, 2 runs (11 atoms): 19 s (288 k-points) and 28 s (576 k-points) on 16 vCPUs (AMD EPYC).", "r²SCAN+rVV10 single point (11 atoms, 288 k-points): 25 s on 16 vCPUs (AMD EPYC).", "Together these used 19 vCPU-minutes."]}}